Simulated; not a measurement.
{"formula": "K2PbO3", "space_group": "Cmc2_1", "property": "piezoelectric response", "method": {"name": "r²SCAN, from the Berry phases and stresses of strained cells, the Born charges and the vibrations at Γ, at 0 K", "program": "dft", "known_error": "In our tests of r²SCAN on three crystals like wurtzite, d₃₃ was 2 to 20% from the measured one, and a soft crystal's coefficients, or those whose electrons' and atoms' parts largely cancel, can be much further off."}, "notes": ["The coefficients are the independent ones of one domain, in Voigt's notation, with x along a and y in the plane of a and b. e is for a held strain, and d for a free crystal. Both change sign in the inverted crystal.", "The values leave out spin–orbit coupling.", "The remaining notes are on the crystal's structure and ground state.", "A real form can lie above another if it is made at high pressure or temperature. DFT can also misrank two forms, as r²SCAN puts rutile above anatase, and hcp Co above bcc.", "The gap in r²SCAN is typically 20 to 30% too narrow, by our tests."], "structure": {"cell": {"a": 10.632, "b": 6.966, "c": 6.007}, "sites": [["K", "8b", 0.1627, 0.1381, 0], ["Pb", "4a", 0, 0.4007, 0.4679], ["O", "4a", 0, 0.1251, 0.3581], ["O", "8b", 0.1332, 0.4656, 0.733]], "relaxed_in": "r²SCAN", "starting_structure": "a calculated one from the Materials Project"}, "values": {"largest_longitudinal_e_C_per_m2": 0.43, "largest_longitudinal_d_pC_per_N": 16.5, "largest_shear_d_pC_per_N": 29.4, "size_of_hydrostatic_d_pC_per_N": 2.0, "largest_longitudinal_g_mV_m_per_N": 199, "largest_thickness_coupling_k2_percent": 3.6, "largest_shear_thickness_coupling_k2_percent": 12.7, "largest_clamped_film_e31f_C_per_m2": 0.63, "largest_harvesting_figure_GPa": 4.2, "e_C_per_m2": {"e15": 0.3, "e24": -0.29, "e31": 0.35, "e32": -0.48, "e33": 0.27}, "d_pC_per_N": {"d15": 28.9, "d24": -13.3, "d31": 11.1, "d32": -18.4, "d33": 5.3}, "elastic_constants_GPa": {"C11": 78.4, "C12": 32.7, "C13": 15.2, "C22": 55.0, "C23": 30.7, "C33": 125, "C44": 22.0, "C55": 10.4, "C66": 15.0}}, "ground_state": {"method": "r²SCAN", "program": "dft", "energy_above_hull_meV_per_atom": 29, "magnetic_order": "none"}, "notes_on_the_results": {"notes": ["The longitudinal e is largest in size along (x, y, z) = (0.73, 0.00, 0.68), at +0.43 C/m². Of that, −0.09 comes from the electrons with the atoms held, and +0.52 from the atoms' shifts.", "A plate's most nearly longitudinal thickness vibration has a coupling k² of up to 3.6%, with the plate's normal along (x, y, z) = (0.80, 0.00, 0.59). Along it, the static permittivity with the cell held is 8.3, and the stiffness against stretching is 65 GPa. A shear thickness vibration's k² is up to 12.7%, with the normal along a. Its motion is along (x, y, z) = (0.00, 0.00, 1.00), with an e of 0.30 C/m² in size and a stiffness at zero field of 10.4 GPa. The static permittivity along that normal is 6.7.", "In a film that its substrate holds in the plane, the transverse coefficient e₃₁,f, which is the charge on its faces for a stretch in the plane, is up to 0.63 C/m² in size, with the film's normal along (x, y, z) = (0.42, 0.00, 0.91). With that normal, e₃₁,f is −0.63 C/m² for a stretch along (x, y, z) = (0.00, 1.00, 0.00), against −0.06 for one across that. Of the −0.63, +0.15 comes from the electrons with the atoms held, and −0.78 from the atoms' shifts. The harvesting figure e₃₁,f²/ε is up to 4.2 GPa, with the normal along (x, y, z) = (0.50, 0.00, 0.87), where e₃₁,f is 0.62 C/m² in size and the film's relative permittivity is 10.4.", "In size, the largest longitudinal d is 16.5 pC/N, along (x, y, z) = (0.79, 0.00, 0.62). The largest voltage coefficient g of a plate with electrodes on its faces, which is d over the free crystal's permittivity, both along its normal, is 199 mV m/N, along (x, y, z) = (0.84, 0.00, 0.54). The largest shear coefficient of any cut is 29.4 pC/N in size, with the field along c, and the shear in the plane normal to the field. The hydrostatic coefficient, which is the polarisation that an equal pressure on all sides gives, is 2.0 pC/N in size. For a field along the polar axis, in whichever sense gives the larger result, the least of the three principal strain coefficients is −11.1 pC/N.", "The remaining notes are on the crystal's structure and ground state.", "The crystal lies 29 meV per atom above another structure of this formula, a measured one (COD 1527292) in space group P6_3/mcm."]}, "run_times": {"this_property": ["r²SCAN DFPT Γ-point phonons, permittivity and Born charges with their ground state (12 atoms, 72 k-points, further k-points of its own for the field's response): 92 s on 4 vCPUs (AMD EPYC 9R45).", "r²SCAN single point with Berry-phase polarisation, 7 runs (12 atoms, 6×6×6 k-mesh): 20 s to 2.4 min each on 4 vCPUs, summing to 5.7 min.", "Together these used 29 vCPU-minutes."]}}